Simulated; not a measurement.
{"formula": "Ge3O4", "space_group": "P4_2/mbc", "property": "point defect", "of": {"defect": "C on O's site", "site": ["O", "8h", 0.1023, 0.6203, 0]}, "method": {"name": "r²SCAN supercell at one k-point, searched from several starting structures in PBEsol, corrected for its size, and set against HSE06's band edges", "program": "VASP 6.6.1, with our DFT code for the band edges and the permittivity, and pydefect 0.10.1 for the correction", "known_error": "Twenty-four acceptors' levels were 0.26 eV from measured ones on average, and mostly too deep, and localised holes were up to 0.8 eV too deep; formation energies were 0.5 eV off for Schottky and Frenkel pairs, nearly all in halides, and a like calculation of neutral oxygen vacancies was 0.8 eV off."}, "notes": ["The remaining notes are on the crystal's structure and ground state.", "The gap in r²SCAN is typically 20 to 30% too narrow, by our tests."], "caution": "Some of these results are doubtful; see the notes after them.", "values": {"host_band_gap_eV": 3.18, "stable_charges": [0, -1, -2], "further_charges_may_be_stable": true, "transition_levels": [{"charges": "0/-1", "above_valence_band_eV": null, "below_conduction_band_eV": null}, {"charges": "-1/-2", "above_valence_band_eV": 1.6, "below_conduction_band_eV": 1.58, "kind": "hole localised at the defect"}], "formation_energy_with_fermi_level_at_valence_band_top_eV": {"0": 3.4, "-1": 4.11, "-2": 5.7}, "formation_energy_with_fermi_level_in_mid_gap_eV": 2.52, "growth_for_these_energies": {"favours_the_defect": "most", "chemical_potentials_from_elements_at_0_K_eV": {"C": 0.0, "O": -2.73}, "in_equilibrium_with": ["the phases into which the crystal would decompose, in its place", "elemental C", "elemental Ge", "solid GeO₂ from the Materials Project"]}, "unpaired_electrons": {"0": 0, "-1": 1, "-2": 0}}, "structure": {"cell": {"a": 8.042, "c": 5.641}, "sites": [["Ge", "4d", 0, 0.5, 0.25], ["Ge", "8h", 0.1479, 0.1674, 0], ["O", "8g", 0.3318, 0.8318, 0.25], ["O", "8h", 0.1023, 0.6203, 0]], "relaxed_in": "r²SCAN", "starting_structure": "a guess, made by putting other elements into another crystal's structure, and relaxing or resizing it with learned potentials"}, "ground_state": {"method": "r²SCAN", "program": "our DFT code", "energy_above_hull_meV_per_atom": 100, "magnetic_order": "none"}, "notes_on_the_results": {"notes": ["Charges from 0 to −2 were calculated, in a supercell of 56 atoms whose images lie 9.8 Å apart. There, at one mean-value k-point, away from Γ, VASP relaxed ten defect structures with PBEsol, and then, with r²SCAN, the best at each charge that the defect held. A relaxation stops, often at its first step in the second functional, once it is predicted to gain under 4 meV more in the first or 8 meV in the second, and that gain is counted. One that runs out of steps may have up to 50 meV left. The size correction (after Kumagai and Oba) uses a static permittivity of 12.1 to 15.7 by axis. Of two sites it is on the one that is lowest at a charge of −2, by 1.17 eV in PBEsol. Its other charges were started only there, and on another site its levels may differ.", "Aligned by the mean electrostatic potential, HSE06's valence-band top lies 0.34 eV below r²SCAN's, and its conduction-band bottom 0.37 eV above r²SCAN's, whose gap is 2.47 eV with the supercell's settings. Unless it is said below, a deep level stays put while those edges move, so its depth changes by that edge's shift.", "The level (0/−1) isn't settled, since if the localised hole comes out too deep, it comes out too near the valence band. The crossing (0/−2) doesn't depend on that, and lies 1.15 eV above the valence-band top. At the level (−1/−2) the hole is localised on a single Ge (one with 1 C and 2 O neighbours). Its energy is taken from the orbital that it empties, in the distorted cell with that orbital filled, since r²SCAN would spread it out, and moves with the valence-band top from r²SCAN to HSE06. In our tests holes that spread this far over their neighbours came out 0.2 to 0.3 eV too deep in a cell of the usual size.", "At a charge of −2, it has 4 Ge at 1.93 to 2.06 Å, where O had 3 Ge at 1.90 to 2.04 Å. At a charge of 0, it has 4 Ge at 1.99 to 2.05 Å, where O had 3 Ge at 1.90 to 2.04 Å, and lies 0.4 Å off the site. At a charge of −1 the defect has the localised hole. 39% of its orbital is on one Ge, with 15% on one C and 7% on another Ge nearby. The first Ge's 2 bonds to O, of 1.99 Å, shorten by 0.11 Å, and its bond to C, of 1.98 Å, shortens by 0.08 Å. The Ge moves 0.21 Å relative to those neighbours.", "These energies put the crystal 100 meV per atom above its competing phases of other formulas, so it is taken as level with them, which narrows the chemical potentials' range or fixes them.", "The following capture's numbers are only for information, and aren't settled, since the carrier is loosely trapped, and in GaN such a one's emission came out 0.8 eV too low. At a charge of −1 the defect can capture an electron from the conduction-band bottom, which frees 1.58 eV. The atoms then move, by 2.1 amu^½ Å in mass-weighted distance, and give 0.71 eV to phonons, so the emission peaks at 0.88 eV. Of that relaxation, 0.26 eV is the correction for the cell's size, mostly for the ions' polarisation beyond it. The motion and its forces are only those within the cell. By the forces that set off that motion, the phonons' mean energy is 61 meV, and so the Huang–Rhys factor is 12. That makes the band 0.49 eV wide at half its height in the cold, and 0.54 eV at 300 K. The two states' parabolas cross 0.27 eV up, which is the classical barrier to capture without light. Any error in HSE06's gap passes into these energies.", "No run was made at a positive charge, since the search stops where PBEsol shows no level of the defect's own for more holes, so such a state isn't ruled out.", "By this method a hole also traps itself in the perfect crystal, by perhaps 0.28 eV, so no more than the rest of its depth binds it to the defect.", "These numbers aren't settled, and are only for information. Counted from the valence-band top, the runs put the level (0/−1) at 0.71 eV.", "O₂ is taken as no richer than at 1000 K and 1 bar, and all else is at 0 K. With the Fermi level less than 0.33 eV below the conduction-band bottom its energy is below zero, so it would form until it had pushed the Fermi level back. No growth is in equilibrium with so unstable a crystal. Its own atoms' chemical potentials are on average 0.10 eV higher than those that are used, and one element's may be many times that, which would shift the formation energies, but not the levels.", "Only the nearest neighbours are listed, so longer bonds may be left out. HSE06 often makes so wide a gap too narrow, by a few tenths of an eV or, in the widest, by over 2 eV, so levels may lie further from one edge or both than is given, and one just inside the true gap may be missed. The edges' error also passes into the formation energies of charged states, and of those with a shallow or localised carrier.", "The remaining notes are on the crystal's structure and ground state.", "Learned potentials relaxed some other structures of this formula and put them higher, and DFT didn't calculate them, so one may still be lower."]}, "run_times": {"this_property": ["Our DFT code, r²SCAN single point (28 atoms, 24 k-points): 11 s on 4 vCPUs (AMD EPYC).", "Our DFT code, HSE06 single point with band energies (28 atoms, 36 k-points, bands at 1 k-point): 1.9 min on 16 vCPUs (AMD EPYC).", "Our DFT code, r²SCAN single point with band energies (28 atoms, 54 k-points, bands at 4 k-points): 18 s on 4 vCPUs (AMD EPYC).", "Our DFT code, r²SCAN DFPT Γ-point phonons, permittivity and Born charges with their ground state (28 atoms, 48 k-points, further k-points of its own for the field's response): 1.8 min on 16 vCPUs (AMD EPYC).", "pydefect, finite-size charge corrections, 23 runs: 2 to 4 s each on 4 vCPUs (AMD EPYC), summing to 57 s.", "Its runs, timed or not, include those on the perfect crystal, and any on an element, but not those behind its hull of competing phases."]}}